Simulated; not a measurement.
{"formula": "Y6TeSe2S3", "space_group": "C2/m", "property": "band gap", "method": {"name": "HSE06, without phonons or spin–orbit coupling, but for the values that name the coupling", "program": "dft", "known_error": "In our tests HSE06 closed several narrow gaps, of up to 0.3 eV, and an optical one of 0.75 eV. A zero can also be false where the real crystal has a lower symmetry."}, "notes": ["The calculation keeps the crystal's symmetry, so it could miss a gap that needs orbitals or charges to order, or atoms to pair."], "structure": {"cell": {"a": 17.717, "b": 4.014, "c": 8.166, "beta": 104.39}, "sites": [["Y", "4i", 0.1605, 0, 0.5974], ["Y", "4i", 0.1779, 0, 0.0687], ["Y", "4i", 0.4944, 0, 0.2795], ["Te", "2a", 0, 0, 0], ["Se", "4i", 0.3322, 0, 0.6665], ["S", "2c", 0, 0, 0.5], ["S", "4i", 0.3354, 0, 0.17]], "relaxed_in": "r²SCAN", "starting_structure": "a calculated one from the Alexandria database"}, "values": {"band_gap_eV": 0.0, "band_gap_with_spin_orbit_eV": 0.0}, "ground_state": {"method": "r²SCAN", "program": "dft", "energy_above_hull_meV_per_atom": 26, "band_gap_eV": 0.0, "band_gap_with_spin_orbit_eV": 0.0, "magnetic_order": "none"}, "notes_on_the_results": {"notes": ["When HSE06 is made self-consistent with spin–orbit coupling, there is still no gap."]}, "run_times": {"this_property": ["HSE06 single point with band energies (12 atoms, 80 k-points, bands at 9 k-points): 47 s on 16 vCPUs (AMD EPYC).", "r²SCAN+SOC single point with band energies (12 atoms, 96 k-points, with a search for the band edges over many further k-points): 51 s on 16 vCPUs (AMD EPYC).", "HSE06+SOC single point with band energies (12 atoms, 80 k-points, bands at 4 k-points): 3.9 min on 32 vCPUs (AMD EPYC).", "Together these used 2.5 vCPU-hours."]}}